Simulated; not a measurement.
{"formula": "AlNbO4", "space_group": "Pnc2", "property": "dielectric response", "method": {"name": "r²SCAN perturbation theory, at 0 K", "program": "dft", "known_error": "In our tests against measurements, in r²SCAN, electronic permittivities under 5, in transition metals' compounds, were typically 10% off (4 crystals), and static ones from 20 to 40 were 16% off (20, mostly measured at room temperature)."}, "notes": ["The indices and the reflectance, at normal incidence, hold well below the gap and above the vibrations, and the polarisability is by Clausius and Mossotti's relation. A single permittivity is a mean over directions, and the single index and the reflectance follow from the mean electronic permittivity. The principal indices are listed lowest first, and the birefringence is their spread.", "Tensors have x along a and y in the plane of a and b, and a Born tensor is that of the atom at its site's listed position, with a row for each direction of the field. An element's sites are numbered in the structure's order.", "The listed frequencies are harmonic, at Γ and transverse, with each degenerate set given once. Stability away from Γ wasn't calculated.", "The static permittivity is for a cell that keeps its shape, so it leaves out any part from a piezoelectric strain.", "The remaining notes are on the crystal's structure and ground state.", "In a wide-gap oxide of Ti, V, Nb, Ta, Mo or W, the gap in r²SCAN is typically 0 to 15% below the measured edge of absorption, by our tests."], "values": {"static_permittivity": 22.7, "electronic_permittivity": 4.68, "ionic_permittivity": 18.1, "refractive_index": 2.16, "principal_refractive_indices": [2.107, 2.131, 2.247], "birefringence": 0.139, "reflectance_below_the_gap": 0.135, "electronic_polarisability_Å3_per_formula_unit": 7.96, "static_permittivity_tensor": [[26.3, 0, 0], [0, 24.4, 0], [0, 0, 17.6]], "electronic_permittivity_tensor": [[4.54, 0, 0], [0, 5.05, 0], [0, 0, 4.44]], "born_charges_e": [{"site": "Al", "mean": 3.55, "tensor": [[4.33, 0.8, 0], [-0.3, 3.36, 0], [0, 0, 2.97]]}, {"site": "Nb", "mean": 6.06, "tensor": [[5.01, -0.52, 0], [0.48, 7.19, 0], [0, 0, 5.97]]}, {"site": "O1", "mean": -2.32, "tensor": [[-2.76, 0.81, -0.3], [0.99, -2.26, -0.04], [-0.29, -0.08, -1.93]]}, {"site": "O2", "mean": -2.49, "tensor": [[-1.92, -0.55, 0.12], [-0.74, -3.02, 1.51], [0.34, 1.39, -2.54]]}], "infrared_active_frequencies_cm-1": [148, 196, 199, 217, 223, 260, 290, 305, 327, 342, 364, 406, 407, 442, 450, 474, 479, 527, 570, 578, 581, 642, 732, 764, 787], "permittivity_that_each_adds": [3.51, 0.21, 0.55, 0.75, 2.25, 0.32, 1.84, 1.08, 2.02, 1.05, 0.02, 0.34, 0.01, 0.31, 0.14, 0.27, 1.65, 0.04, 0.01, 0.07, 0.85, 0.28, 0.35, 0.08, 0.07], "other_optical_frequencies_cm-1": [242, 336, 368, 443, 502, 596, 665, 883], "highest_polar_longitudinal_frequency_cm-1": 912}, "measured": ["Measured on AlNbO4 (C2/m): static permittivity 12 (ceramic, at microwave frequency).", "Measured on AlNbO4 (C2/m): static permittivity 12 (ceramic, microwave frequency)."], "structure": {"cell": {"a": 4.82, "b": 4.601, "c": 5.459}, "sites": [["Al", "2a", 0, 0, 0], ["Nb", "2b", 0.5, 0, 0.3577], ["O", "4c", 0.1741, 0.2341, 0.2687], ["O", "4c", 0.3172, 0.7161, 0.544]], "relaxed_in": "r²SCAN", "starting_structure": "a guess, made by putting other elements into a known structure and scaling its cell"}, "ground_state": {"method": "r²SCAN", "program": "dft", "energy_above_hull_meV_per_atom": 40, "magnetic_order": "none"}, "notes_on_the_results": {"notes": ["Of the 18.1 that the ions add to the mean permittivity, 3.51 comes from the vibration at 148 cm⁻¹ (kinetic energy 49% Nb, 27% O and 24% Al), 2.25 from that at 223 cm⁻¹ (46% O, 40% Nb and 14% Al) and 2.02 from that at 327 cm⁻¹ (51% O and 49% Al). The polar vibrations' mean frequency, weighted by what each adds and taken over inverse squares, is 236 cm⁻¹.", "The lowest optical vibration's kinetic energy is 49% Nb, 27% O and 24% Al, and the highest one's 97% O.", "The remaining notes are on the crystal's structure and ground state.", "The crystal lies 40 meV per atom above another structure of this formula, one from the Materials Project in space group C2/m."]}, "run_times": {"this_property": ["r²SCAN DFPT Γ-point phonons, permittivity and Born charges with their ground state (12 atoms, 96 k-points, further k-points of its own for the field's response): 58 s on 16 vCPUs (Intel Xeon)."]}}